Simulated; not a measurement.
{"material": "amorphous B₀.₅Ga₀.₅O₀.₉₁N₀.₃₉ on Ge", "family": "amorphous insulators on silicon, germanium and other cubic channels", "design": {"channel": "Ge", "host": "B", "guest": "Ga", "share": 0.5, "nitrogen": 0.3}, "what": "one cell of amorphous B₀.₅Ga₀.₅O₀.₉₁N₀.₃₉", "formula": "Ga29B29N22O54", "method": "Quenched from the melt with the learned potential PET-MAD, which also gave the vibrations, and relaxed with its cell in r²SCAN (our DFT code). The gap with vibrations is from one snapshot, so its difference from the gap at rest is noisy. A gap is at Γ. It passes over one filled level for every 20 anions, and up to as many empty ones that are spread over fewer than ten atoms. The optical permittivity is from r²SCAN in VASP.", "check_against_measurements": {"summary": "This method failed its check, against internal photoemission from one group on 12 channels and photoemission from seven groups on silicon. Between channels, a change in the insulator's conduction edge over the channel's valence edge was 0.68 eV off (root mean square), where 0.5 was allowed and predicting no change gives 0.70. A change of insulator was 0.69 eV off for electrons, against 0.64, and 0.87 for holes, against 0.92. Without silica, both were about twice as far off as predicting no change. Against internal photoemission, the conduction edges of insulators other than silica lay 0.5 eV too low on silicon, on average, and 0.5 eV too high on germanium. Barriers for holes were 0.7 eV too high on average, and Al₂O₃'s and HfO₂'s on silicon 0.9 to 2.3 eV too high. Nine of the alloy channels weren't compared, SiGe among them. The channel's gap, which the barrier for electrons subtracts, is unchecked, as are the density, the permittivity and the bonds.", "properties": {}}, "caveats": ["By our own rule, a cell is partly crystallised if its cations' strongest Bragg peak is over half a perfect crystal's. Glassy ones have 0.15 to 0.4 of it, and some lie between.", "The hybrid's gaps of these glasses can miss those of real films by about 2 eV either way. Silica's is 9.9 eV against a measured 8.9 (Afanas'ev and Stesmans, 2000)."], "quench_ps": 15.3, "partly_crystallised": false, "density_g_cm3": 3.632, "optical_permittivity_zz": 3.091, "gap_ev": {"r2scan": 3.257, "hse06": 4.307, "dielectric_dependent_pbe0": 5.723, "dielectric_dependent_pbe0_with_vibrations": 5.454}, "cations": {"B": {"anions_around": 3.034, "median_bond_angstrom": 1.393}, "Ga": {"anions_around": 4.207, "median_bond_angstrom": 1.907}}, "largest_force_left_ev_angstrom": 0.039, "structure_from_learned_potential": {"lattice_angstrom": [[11.703, 0.0, 0.0], [0.0, 11.703, 0.0], [0.0, 0.0, 11.703]], "sites_fractional": [["Ga", 0.6285, 0.1131, 0.4774], ["O", 0.891, 0.802, 0.0161], ["O", 0.4591, 0.7583, 0.211], ["Ga", 0.2561, 0.1259, 0.255], ["B", 0.5602, 0.3024, 0.6318], ["O", 0.7406, 0.4921, 0.0019], ["O", 0.3738, 0.2205, 0.9364], ["N", 0.6914, 0.9578, 0.4269], ["O", 0.2948, 0.526, 0.9924], ["N", 0.6564, 0.4946, 0.8083], ["Ga", 0.0731, 0.4968, 0.7495], ["O", 0.3877, 0.4787, 0.2113], ["Ga", 0.8062, 0.2549, 0.2986], ["B", 0.3681, 0.3059, 0.0211], ["B", 0.1862, 0.8535, 0.5427], ["O", 0.6182, 0.6425, 0.9591], ["Ga", 0.9461, 0.0407, 0.6723], ["Ga", 0.3223, 0.0949, 0.012], ["Ga", 0.1648, 0.0632, 0.616], ["O", 0.5983, 0.6148, 0.6328], ["Ga", 0.3966, 0.9653, 0.4643], ["Ga", 0.9902, 0.6792, 0.5269], ["O", 0.0555, 0.5726, 0.4086], ["O", 0.3959, 0.805, 0.8959], ["Ga", 0.2287, 0.83, 0.0161], ["B", 0.0891, 0.8837, 0.2214], ["N", 0.8335, 0.2971, 0.8926], ["B", 0.1093, 0.1813, 0.0433], ["Ga", 0.1165, 0.2858, 0.3694], ["N", 0.5213, 0.4277, 0.6445], ["B", 0.9119, 0.644, 0.7351], ["O", 0.4046, 0.1067, 0.1475], ["O", 0.6835, 0.1583, 0.3327], ["N", 0.2878, 0.6917, 0.3477], ["N", 0.8677, 0.3616, 0.184], ["B", 0.0763, 0.4903, 0.4943], ["O", 0.0894, 0.9766, 0.7329], ["Ga", 0.7761, 0.3473, 0.0397], ["O", 0.1163, 0.7738, 0.5537], ["O", 0.0314, 0.9849, 0.2168], ["N", 0.4977, 0.0414, 0.5672], ["B", 0.0376, 0.5173, 0.1273], ["O", 0.2635, 0.3204, 0.0666], ["O", 0.189, 0.1176, 0.1043], ["N", 0.0781, 0.3386, 0.7529], ["N", 0.1218, 0.1804, 0.918], ["O", 0.0157, 0.9598, 0.9723], ["O", 0.8576, 0.3437, 0.6364], ["Ga", 0.7934, 0.417, 0.7717], ["B", 0.8078, 0.371, 0.5273], ["Ga", 0.9913, 0.2638, 0.8641], ["N", 0.1606, 0.6107, 0.8184], ["N", 0.4845, 0.2532, 0.7128], ["Ga", 0.0151, 0.2874, 0.6063], ["B", 0.56, 0.5233, 0.7303], ["B", 0.3732, 0.9139, 0.8616], ["O", 0.0759, 0.3574, 0.2345], ["B", 0.5495, 0.8283, 0.1822], ["B", 0.6384, 0.5141, 0.272], ["Ga", 0.1397, 0.6547, 0.2936], ["O", 0.6724, 0.8977, 0.9251], ["O", 0.2656, 0.1462, 0.7077], ["N", 0.0944, 0.3722, 0.4941], ["Ga", 0.7632, 0.0076, 0.2864], ["O", 0.0118, 0.2246, 0.0912], ["N", 0.7426, 0.0971, 0.9322], ["O", 0.8973, 0.1139, 0.2954], ["B", 0.9861, 0.8494, 0.9779], ["B", 0.0076, 0.0779, 0.2801], ["O", 0.8487, 0.8714, 0.2641], ["O", 0.7449, 0.0147, 0.1244], ["O", 0.0211, 0.4262, 0.0543], ["B", 0.9949, 0.3371, 0.1413], ["B", 0.9267, 0.8097, 0.3194], ["O", 0.9803, 0.7174, 0.7964], ["B", 0.6051, 0.8676, 0.4568], ["B", 0.8525, 0.4848, 0.214], ["N", 0.0434, 0.7873, 0.2773], ["N", 0.1556, 0.5568, 0.1554], ["O", 0.8616, 0.9212, 0.6453], ["O", 0.9436, 0.5573, 0.1886], ["O", 0.2841, 0.7047, 0.0804], ["O", 0.7403, 0.463, 0.5257], ["Ga", 0.1229, 0.0209, 0.876], ["Ga", 0.5188, 0.7122, 0.8687], ["O", 0.5228, 0.9464, 0.1782], ["Ga", 0.4251, 0.6166, 0.3068], ["O", 0.8705, 0.6741, 0.632], ["B", 0.4793, 0.4306, 0.1519], ["B", 0.6052, 0.7287, 0.639], ["N", 0.3234, 0.395, 0.7669], ["Ga", 0.4202, 0.1139, 0.6944], ["Ga", 0.5745, 0.9349, 0.6761], ["Ga", 0.3081, 0.539, 0.8362], ["O", 0.757, 0.5237, 0.2701], ["B", 0.8128, 0.1734, 0.8686], ["O", 0.4323, 0.9755, 0.7828], ["O", 0.8508, 0.3109, 0.4382], ["B", 0.4261, 0.362, 0.7142], ["B", 0.7327, 0.111, 0.0558], ["O", 0.4608, 0.5837, 0.7894], ["B", 0.0817, 0.6955, 0.852], ["Ga", 0.3213, 0.8257, 0.269], ["B", 0.4358, 0.0137, 0.2127], ["O", 0.8963, 0.1361, 0.7925], ["O", 0.4978, 0.8506, 0.4187], ["N", 0.5646, 0.5593, 0.362], ["O", 0.102, 0.1315, 0.3288], ["B", 0.2458, 0.5964, 0.0678], ["O", 0.0895, 0.7736, 0.9478], ["O", 0.7184, 0.2142, 0.1049], ["Ga", 0.5948, 0.5082, 0.5082], ["O", 0.6278, 0.2565, 0.5507], ["O", 0.9106, 0.5321, 0.7791], ["O", 0.8996, 0.7737, 0.4323], ["O", 0.59, 0.4555, 0.1804], ["N", 0.3528, 0.9946, 0.3068], ["Ga", 0.226, 0.2728, 0.8045], ["O", 0.6679, 0.0214, 0.7597], ["O", 0.0614, 0.5465, 0.5978], ["N", 0.0296, 0.1334, 0.5718], ["B", 0.6939, 0.9981, 0.8712], ["O", 0.6525, 0.791, 0.1543], ["O", 0.5669, 0.7844, 0.7352], ["B", 0.6699, 0.5423, 0.924], ["O", 0.2678, 0.2774, 0.306], ["Ga", 0.7983, 0.863, 0.523], ["O", 0.1983, 0.8831, 0.1691], ["N", 0.6474, 0.8088, 0.5571], ["Ga", 0.7523, 0.8625, 0.0582], ["Ga", 0.2358, 0.4039, 0.1935], ["N", 0.2757, 0.9625, 0.9304], ["N", 0.2525, 0.9461, 0.5388], ["O", 0.4657, 0.3574, 0.0611]]}, "structure_after_r2scan": {"lattice_angstrom": [[11.516, 0.281, 0.323], [0.281, 11.851, 0.179], [0.323, 0.179, 11.77]], "sites_fractional": [["Ga", 0.6293, 0.1167, 0.4806], ["O", 0.8958, 0.8042, 0.0155], ["O", 0.4577, 0.75, 0.2139], ["Ga", 0.2526, 0.1217, 0.256], ["B", 0.5727, 0.301, 0.634], ["O", 0.7348, 0.4935, 0.9964], ["O", 0.3948, 0.2146, 0.9431], ["N", 0.6997, 0.9643, 0.4295], ["O", 0.2968, 0.5205, 0.9886], ["N", 0.6517, 0.5008, 0.8077], ["Ga", 0.0735, 0.5014, 0.7456], ["O", 0.3829, 0.47, 0.2117], ["Ga", 0.8029, 0.2578, 0.3041], ["B", 0.3812, 0.2983, 0.0248], ["B", 0.1897, 0.8571, 0.549], ["O", 0.5816, 0.6251, 0.9687], ["Ga", 0.9512, 0.0517, 0.6718], ["Ga", 0.3261, 0.0951, 0.0124], ["Ga", 0.1762, 0.0664, 0.6228], ["O", 0.5983, 0.6193, 0.6251], ["Ga", 0.4047, 0.9649, 0.4656], ["Ga", 0.9979, 0.6864, 0.523], ["O", 0.0501, 0.5768, 0.4065], ["O", 0.3793, 0.802, 0.8853], ["Ga", 0.2382, 0.8236, 0.009], ["B", 0.0938, 0.8822, 0.2132], ["N", 0.8269, 0.3014, 0.8941], ["B", 0.1063, 0.1814, 0.0445], ["Ga", 0.0991, 0.279, 0.3748], ["N", 0.529, 0.4276, 0.6475], ["B", 0.9111, 0.654, 0.7372], ["O", 0.4004, 0.0979, 0.1502], ["O", 0.6768, 0.1675, 0.3348], ["N", 0.2763, 0.6866, 0.3469], ["N", 0.8586, 0.3629, 0.1833], ["B", 0.0775, 0.4941, 0.4912], ["O", 0.0924, 0.9855, 0.7406], ["Ga", 0.7659, 0.35, 0.0447], ["O", 0.1148, 0.784, 0.5541], ["O", 0.0349, 0.9843, 0.2207], ["N", 0.5002, 0.0444, 0.5641], ["B", 0.0362, 0.5106, 0.1286], ["O", 0.2719, 0.315, 0.0698], ["O", 0.1874, 0.1198, 0.1053], ["N", 0.0767, 0.3445, 0.7542], ["N", 0.1222, 0.1832, 0.9193], ["O", 0.0177, 0.9618, 0.9809], ["O", 0.8597, 0.3525, 0.6339], ["Ga", 0.7951, 0.4242, 0.7731], ["B", 0.8124, 0.3713, 0.5234], ["Ga", 0.9882, 0.2668, 0.8671], ["N", 0.1562, 0.6087, 0.8154], ["N", 0.4904, 0.2518, 0.7116], ["Ga", 0.0223, 0.2952, 0.6118], ["B", 0.558, 0.5238, 0.7284], ["B", 0.3704, 0.9161, 0.8574], ["O", 0.0666, 0.3466, 0.2352], ["B", 0.5493, 0.8161, 0.1801], ["B", 0.629, 0.5063, 0.2723], ["Ga", 0.1365, 0.6503, 0.2829], ["O", 0.6773, 0.9066, 0.9311], ["O", 0.2708, 0.1495, 0.709], ["N", 0.0937, 0.3772, 0.4902], ["Ga", 0.7627, 0.0137, 0.2829], ["O", 0.0038, 0.2252, 0.0915], ["N", 0.736, 0.1045, 0.9309], ["O", 0.8923, 0.1135, 0.2938], ["B", 0.9918, 0.8526, 0.9781], ["B", 0.0062, 0.0761, 0.2811], ["O", 0.8433, 0.8714, 0.2556], ["O", 0.7374, 0.0186, 0.1246], ["O", 0.0238, 0.4241, 0.0559], ["B", 0.9891, 0.335, 0.1423], ["B", 0.9258, 0.8118, 0.3093], ["O", 0.9741, 0.7214, 0.8015], ["B", 0.6166, 0.874, 0.4607], ["B", 0.8445, 0.4838, 0.2131], ["N", 0.0427, 0.7845, 0.2595], ["N", 0.1534, 0.5454, 0.1567], ["O", 0.8709, 0.9379, 0.6372], ["O", 0.9374, 0.5524, 0.1894], ["O", 0.2761, 0.6936, 0.0809], ["O", 0.7431, 0.464, 0.5109], ["Ga", 0.1245, 0.0256, 0.8815], ["Ga", 0.5035, 0.7002, 0.864], ["O", 0.5185, 0.933, 0.171], ["Ga", 0.413, 0.605, 0.3047], ["O", 0.8757, 0.6897, 0.6339], ["B", 0.4804, 0.4221, 0.1531], ["B", 0.6152, 0.7287, 0.6426], ["N", 0.323, 0.3929, 0.7678], ["Ga", 0.4288, 0.1164, 0.6933], ["Ga", 0.5861, 0.9317, 0.6839], ["Ga", 0.3027, 0.5339, 0.8343], ["O", 0.7459, 0.5258, 0.2686], ["B", 0.808, 0.1811, 0.8679], ["O", 0.4368, 0.9708, 0.7773], ["O", 0.8592, 0.3042, 0.4381], ["B", 0.4307, 0.3605, 0.7156], ["B", 0.7255, 0.116, 0.0545], ["O", 0.4515, 0.5844, 0.7781], ["B", 0.0791, 0.698, 0.8501], ["Ga", 0.3172, 0.8226, 0.2747], ["B", 0.4319, 0.0024, 0.2123], ["O", 0.8971, 0.1452, 0.7904], ["O", 0.5142, 0.853, 0.4186], ["N", 0.5496, 0.5453, 0.3629], ["O", 0.0949, 0.1271, 0.3308], ["B", 0.2444, 0.587, 0.0669], ["O", 0.0958, 0.779, 0.9371], ["O", 0.7128, 0.2161, 0.1049], ["Ga", 0.5931, 0.5113, 0.508], ["O", 0.6468, 0.2532, 0.5557], ["O", 0.9078, 0.5403, 0.7756], ["O", 0.9067, 0.7838, 0.4277], ["O", 0.5904, 0.4452, 0.183], ["N", 0.3489, 0.985, 0.3112], ["Ga", 0.2244, 0.2749, 0.8017], ["O", 0.6656, 0.0265, 0.763], ["O", 0.0738, 0.5518, 0.5931], ["N", 0.0437, 0.1446, 0.5738], ["B", 0.6934, 0.0058, 0.8744], ["O", 0.6563, 0.7795, 0.1494], ["O", 0.5847, 0.7756, 0.7471], ["B", 0.6543, 0.5389, 0.9258], ["O", 0.2597, 0.2679, 0.3094], ["Ga", 0.8085, 0.8739, 0.5253], ["O", 0.2083, 0.8826, 0.1626], ["N", 0.6551, 0.8182, 0.5662], ["Ga", 0.7542, 0.8677, 0.0629], ["Ga", 0.2326, 0.3918, 0.197], ["N", 0.2788, 0.9689, 0.9326], ["N", 0.2612, 0.9424, 0.5499], ["O", 0.4757, 0.3508, 0.0638]]}, "run_times": ["r²SCAN and HSE06 on the channel's crystal in our DFT code (8 atoms): 44 s on 16 vCPUs (Intel Xeon).", "melt, quench and vibrations of the glass with PET-MAD, 6 runs (134 atoms): 4,200 to 6,665 s each on 4 vCPUs (AMD EPYC).", "r²SCAN relaxation of the glass in our DFT code, 6 runs (134 atoms): 223 to 1,014 s each on 16 vCPUs (AMD EPYC, Intel Xeon).", "levels of the glass in our DFT code, once with HSE06 and twice with dielectric-dependent PBE0, 6 runs (134 atoms): 351 to 719 s each on 16 vCPUs (AMD EPYC, Intel Xeon).", "melt and quench of the insulator on the channel with PET-MAD, 10 runs (268 atoms): 950 to 1,632 s each on 16 vCPUs (AMD EPYC, Intel Xeon).", "r²SCAN relaxation of the stack in our DFT code, 10 runs (268 atoms): 263 to 537 s each on 16 vCPUs (AMD EPYC, Intel Xeon)."]}